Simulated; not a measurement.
{"formula": "Sc4Al3Ge", "space_group": "Pmm2", "property": "electric field gradients and quadrupole couplings", "method": {"name": "r²SCAN", "program": "dft", "known_error": "In our tests on 74 crystals, 83 quadrupole couplings of various elements lay typically 10% from the measured ones, and within 25% four times in five, though small ones can be far off."}, "notes": ["The gradients are for atoms at rest. Vzz is the tensor's principal value of largest size. A coupling is the size of eQVzz/h, for the isotope's tabulated quadrupole moment Q (Stone, IAEA, INDC(NDS)-0833, 2021). A site's number counts its element's sites in the structure's order."], "caution": "Some of these results are doubtful; see the notes after them.", "values": {"sites": {"Sc1": {"Vzz_1e21_V_per_m2": -1.9, "asymmetry": 0.05, "isotope": "45Sc", "quadrupole_coupling_size_MHz": 10.1, "highest_NQR_line_MHz": 2.17}, "Sc2": {"Vzz_1e21_V_per_m2": 0.6, "asymmetry": 0.88, "isotope": "45Sc", "quadrupole_coupling_size_MHz": 3.21, "highest_NQR_line_MHz": 0.631}, "Sc3": {"Vzz_1e21_V_per_m2": 0.92, "asymmetry": 0.65, "isotope": "45Sc", "quadrupole_coupling_size_MHz": 4.92, "highest_NQR_line_MHz": 1.01}, "Sc4": {"Vzz_1e21_V_per_m2": 0.23, "asymmetry": 0.22, "isotope": "45Sc", "quadrupole_coupling_size_MHz": 1.2, "highest_NQR_line_MHz": 0.256}, "Al1": {"Vzz_1e21_V_per_m2": 0.71, "asymmetry": 0.39, "Vzz_axis": "along a", "isotope": "27Al", "quadrupole_coupling_size_MHz": 2.53, "highest_NQR_line_MHz": 0.738}, "Al2": {"Vzz_1e21_V_per_m2": 1.46, "asymmetry": 0.59, "Vzz_axis": "along a", "isotope": "27Al", "quadrupole_coupling_size_MHz": 5.16, "highest_NQR_line_MHz": 1.46}, "Al3": {"Vzz_1e21_V_per_m2": 0.75, "asymmetry": 0.07, "Vzz_axis": "along a", "isotope": "27Al", "quadrupole_coupling_size_MHz": 2.66, "highest_NQR_line_MHz": 0.797}, "Ge": {"Vzz_1e21_V_per_m2": -2.43, "asymmetry": 0.3, "isotope": "73Ge", "quadrupole_coupling_size_MHz": 11.5, "highest_NQR_line_MHz": 1.91}}}, "structure": {"cell": {"a": 3.881, "b": 4.101, "c": 10.36}, "sites": [["Sc", "1a", 0, 0, 0], ["Sc", "1b", 0, 0.5, 0.4966], ["Sc", "1c", 0.5, 0, 0.2728], ["Sc", "1d", 0.5, 0.5, 0.7791], ["Al", "1a", 0, 0, 0.7201], ["Al", "1b", 0, 0.5, 0.214], ["Al", "1c", 0.5, 0, 0.557], ["Ge", "1d", 0.5, 0.5, 0.0538]], "relaxed_in": "r²SCAN", "starting_structure": "a guess, made by putting other elements into a known structure and scaling its cell"}, "ground_state": {"method": "r²SCAN", "program": "dft", "energy_above_hull_meV_per_atom": 107, "magnetic_order": "none"}, "notes_on_the_results": {"notes": ["By Löwdin's projections, Al1's p orbital along the axis of Vzz holds 0.80 electrons, and the two across it 0.96 each on average; Al2's p orbital along the axis of Vzz holds 0.72 electrons, and the two across it 0.93 each on average; Al3's p orbital along the axis of Vzz holds 0.78 electrons, and the two across it 0.95 each on average. These counts move charge from anions to cations, so they compare only between sites with like neighbours, and to about 0.03 electron. In our tests such counts followed large changes of a gradient, but not always those of about 10%.", "At Sc1, Sc2, Sc3, Sc4 and Ge, a coarser mesh of k-points may change the gradient by up to a quarter, or by 0.04 × 10²¹ V/m² where it is small.", "Where the asymmetry is near 1, Vzz's sign and axis say little."]}, "run_times": {"this_property": ["r²SCAN single point with electric field gradients, 2 runs (8 atoms): 10 s (1,170 k-points) and 29 s (2,400 k-points) on 16 vCPUs (AMD EPYC).", "r²SCAN single point (8 atoms, 528 k-points): 31 s on 4 vCPUs (AMD EPYC).", "Together these used 12 vCPU-minutes."]}}